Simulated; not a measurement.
{"formula": "Sr2TmRuO6", "space_group": "P2_1/c", "property": "orbital make-up of the electronic states", "method": {"name": "r²SCAN, with Löwdin's projections of the states", "program": "our DFT code", "known_error": "In our tests on 61 crystals, our DFT code and VASP agreed within 0.05 eV on a centre and 1 point on a share nine times in ten, but another choice of orbitals often changes a share by 10 to 60% of itself, and typically moves a centre by 0.1 eV, or by 0.3 for an early metal's d and 0.7 for a metal's p."}, "notes": ["Our DFT code projects the states on free atoms' orbitals, made orthogonal by Löwdin's method, and our own script averages over energy, so counts and shares are approximate.", "A shell's centre is the mean energy of the middle 80% of its filled states, over all its element's atoms, and its marks are the means around their 10% and 90% points. Its count includes its share of the bonds, so a formally empty shell has one too.", "What a shell has below the lowest energy that is counted, as in the 2s bands of N, O and F, is left out, so its count can be short.", "Energies are from the valence-band top, and states are counted down to −12 eV. A shell may have gaps between its marks, so its centre is a mean and needn't be a level. Weight in a distant band can pull a mark far out, and the centre too.", "The shares of the highest filled and the lowest empty state are means over any states that are degenerate with them. Those within 0.3 eV can differ, since a flatter band nearby can outweigh that state.", "The rest of the states lies in shells that aren't named, such as most elements' outer s, or in no orbital, as between the atoms. Most metals' empty p shells aren't projected on, so their neighbours' counts and shares take in part of that weight.", "The empty d shell of Sr is projected on for the shares, and not for the counts.", "The d shells of Sr and Tm are wide enough to take in part of the neighbours' states, so their weight in the filled states can be too high.", "The remaining notes are on the crystal's structure and ground state.", "Tm is calculated as trivalent, with its 4f electrons held in the core, so their moment and levels are left out. Its PAW file is pslibrary's, regenerated with an added f projector that was set by agreement with VASP.", "Tm's empty 4f level may really lie below the conduction band, and narrow the gap.", "r²SCAN can choose the wrong magnetic order, or give one to a crystal that really has none."], "caution": "The crystal's structure or ground state is in some doubt; see the notes after the results.", "values": {"filled_shells": {"Tm 5d": {"electrons_per_atom": 1.3, "centre_eV": -3.14, "lower_mark_eV": -5.4, "upper_mark_eV": -1.4}, "Ru 4d": {"electrons_per_atom": 5.5, "centre_eV": -4.22, "lower_mark_eV": -5.7, "upper_mark_eV": -0.3}, "O 2p": {"electrons_per_atom": 5.0, "centre_eV": -2.57, "lower_mark_eV": -5.0, "upper_mark_eV": -1.0}}, "shares_within_0.3_eV_of_the_valence_band_top_percent": {"O 2p": 56, "Ru 4d": 38, "Sr 4d": 3, "Tm 5d": 1, "the rest": 3}, "shares_within_0.3_eV_of_the_conduction_band_bottom_percent": {"Ru 4d": 66, "O 2p": 21, "Tm 5d": 8, "Sr 4d": 3, "the rest": 2}, "shares_of_the_highest_filled_state_percent": {"O 2p": 56, "Ru 4d": 38, "Sr 4d": 3, "Tm 5d": 1, "the rest": 2}, "shares_of_the_lowest_empty_state_percent": {"Ru 4d": 69, "O 2p": 15, "Tm 5d": 11, "Sr 4d": 3, "the rest": 2}}, "structure": {"cell": {"a": 5.738, "b": 5.754, "c": 9.916, "beta": 125.09}, "sites": [["Sr", "4e", 0.2568, 0.0283, 0.7508], ["Tm", "2a", 0, 0, 0], ["Ru", "2d", 0.5, 0, 0.5], ["O", "4e", 0.1979, 0.0135, 0.2642], ["O", "4e", 0.2677, 0.7055, 0.0346], ["O", "4e", 0.3321, 0.2313, 0.0355]], "relaxed_in": "r²SCAN", "starting_structure": "a calculated one from the Materials Project"}, "ground_state": {"method": "r²SCAN", "program": "our DFT code", "energy_above_hull_meV_per_atom": 0, "magnetic_order_without_4f_moments": "antiferromagnetic"}, "notes_on_the_results": {"notes": ["The remaining notes are on the crystal's structure and ground state.", "Without a U, the gap in r²SCAN of a compound with moments on an open d shell can be several times too narrow.", "The ground state leaves out spin–orbit coupling, which is strong on Ru, and can change or remove the moments, and with them the order and any gap."]}, "run_times": {"this_property": ["Our DFT code, r²SCAN single point with density of states, 2 runs (20 atoms, 75 k-points, 700-point k-mesh for the density of states, spin-polarised): 2.2 min each on 16 vCPUs (AMD EPYC).", "Of these, the runs added for the analysis of the shells (methods run: r²SCAN) used 36 vCPU-minutes.", "Of these, the runs added for the analysis of the band edges (methods run: r²SCAN) used 35 vCPU-minutes.", "A calculation may also rest on runs that weren't added for it."]}}